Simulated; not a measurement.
{"formula": "Li3Pb2Br7", "space_group": "Cmc2_1", "property": "electric field gradients and quadrupole couplings", "method": {"name": "r²SCAN+rVV10", "program": "dft", "known_error": "In our tests on 74 crystals, 83 quadrupole couplings of various elements lay typically 10% from the measured ones, and within 25% four times in five, though small ones can be far off."}, "notes": ["The gradients are for atoms at rest. Vzz is the tensor's principal value of largest size. A coupling is the size of eQVzz/h, for the isotope's tabulated quadrupole moment Q (Stone, IAEA, INDC(NDS)-0833, 2021). A site's number counts its element's sites in the structure's order.", "Spin–orbit coupling is left out, which can move the gradients at and beside Pb. In our tests it moved some heavy elements' by next to nothing, and Bi's in Bi₂Se₃ by over half.", "We haven't compared a gradient at Pb with measurement, so the known error doesn't cover it.", "The remaining notes are on the crystal's structure and ground state.", "Without spin–orbit coupling, the gap in r²SCAN+rVV10 of a halide of Tl or Pb is typically about 10% too narrow.", "With spin–orbit coupling a gap in r²SCAN+rVV10 is usually too narrow, so it needn't be nearer the real one than the gap without."], "caution": "Some of these results are doubtful; see the notes after them.", "structure": {"cell": {"a": 25.348, "b": 7.226, "c": 7.431}, "sites": [["Li", "4a", 0, 0.2261, 0], ["Li", "8b", 0.2068, 0.2951, 0.0249], ["Pb", "8b", 0.1007, 0.2205, 0.4614], ["Br", "4a", 0, 0.0642, 0.7016], ["Br", "8b", 0.0795, 0.3959, 0.0976], ["Br", "8b", 0.1574, 0.0922, 0.7808], ["Br", "8b", 0.2064, 0.377, 0.385]], "relaxed_in": "r²SCAN+rVV10", "starting_structure": "a calculated one from the Alexandria database"}, "values": {"sites": {"Li1": {"Vzz_1e21_V_per_m2": 0.064, "asymmetry": 0.17, "isotope": "7Li", "quadrupole_coupling_size_MHz": 0.062, "highest_NQR_line_MHz": 0.031}, "Li2": {"Vzz_1e21_V_per_m2": 0.049, "asymmetry": 0.98, "isotope": "7Li", "quadrupole_coupling_size_MHz": 0.047, "highest_NQR_line_MHz": 0.027}, "Pb": {"Vzz_1e21_V_per_m2": -5.54, "asymmetry": 0.91}, "Br1": {"Vzz_1e21_V_per_m2": -1.41, "asymmetry": 0.88, "Vzz_axis": "at 82° to its shortest bond (to Li)", "isotope": "79Br", "quadrupole_coupling_size_MHz": 10.5, "highest_NQR_line_MHz": 5.92}, "Br2": {"Vzz_1e21_V_per_m2": 13.8, "asymmetry": 0.85, "Vzz_axis": "at 72° to its shortest bond (to Li)", "isotope": "79Br", "quadrupole_coupling_size_MHz": 103, "highest_NQR_line_MHz": 57.1}, "Br3": {"Vzz_1e21_V_per_m2": -14.2, "asymmetry": 0.58, "Vzz_axis": "at 73° to its shortest bond (to Li)", "isotope": "79Br", "quadrupole_coupling_size_MHz": 106, "highest_NQR_line_MHz": 55.7}, "Br4": {"Vzz_1e21_V_per_m2": 9.86, "asymmetry": 0.56, "Vzz_axis": "at 74° to its shortest bond (to Li)", "isotope": "79Br", "quadrupole_coupling_size_MHz": 73.6, "highest_NQR_line_MHz": 38.7}}}, "ground_state": {"method": "r²SCAN+rVV10", "program": "dft", "energy_above_hull_meV_per_atom": 54, "magnetic_order": "none"}, "notes_on_the_results": {"notes": ["By Löwdin's projections, Br2's p orbital along the axis of Vzz holds 1.73 electrons, and the two across it 1.90 each on average; Br3's p orbital along the axis of Vzz holds 1.93 electrons, and the two across it 1.77 each on average; Br4's p orbital along the axis of Vzz holds 1.76 electrons, and the two across it 1.91 each on average. These counts move charge from anions to cations, so they compare only between sites with like neighbours, and to about 0.03 electron. In our tests an imbalance of under 0.2 electron followed the gradient poorly.", "Where the asymmetry is near 1, Vzz's sign and axis say little.", "The remaining notes are on the crystal's structure and ground state.", "The crystal's relaxation moved far from the starting structure."]}, "run_times": {"this_property": ["r²SCAN+rVV10 single point with electric field gradients (24 atoms, 75 k-points): 31 s on 16 vCPUs (Intel Xeon).", "r²SCAN+rVV10 single point (24 atoms, 75 k-points): 44 s on 16 vCPUs (Intel Xeon).", "Together these used 20 vCPU-minutes."]}}